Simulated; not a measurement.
{"formula": "KCaBe2(BO3)2F", "space_group": "P-31c", "property": "electronic permittivity and Born charges", "method": {"name": "HSE06 perturbation theory, with the ions held, on the structure from r²SCAN", "program": "dft", "known_error": "In our tests of HSE06 on 19 crystals without moments, the electronic permittivity was typically 2% from the measured one, and at worst 35% too low."}, "notes": ["The indices and the reflectance, at normal incidence, hold well below the gap and above the vibrations, and the polarisability is by Clausius and Mossotti's relation. A single permittivity is a mean over directions, and the single index and the reflectance follow from the mean electronic permittivity. The principal indices are listed lowest first, and the birefringence is their spread.", "Tensors have x along a and y in the plane of a and b, and a Born tensor is that of the atom at its site's listed position, with a row for each direction of the field.", "The structure's stability wasn't tested in HSE06.", "The remaining notes are on the crystal's structure and ground state.", "The gap in r²SCAN is typically 20 to 30% too narrow, by our tests."], "structure": {"cell": {"a": 4.709, "c": 14.563}, "sites": [["K", "2a", 0, 0, 0.25], ["Ca", "2b", 0, 0, 0], ["Be", "4f", "1/3", "2/3", 0.1332], ["B", "4f", "1/3", "2/3", 0.6055], ["O", "12i", 0.0223, 0.3984, 0.6044], ["F", "2c", "1/3", "2/3", 0.25]], "relaxed_in": "r²SCAN", "starting_structure": "a measured one from the Crystallography Open Database"}, "values": {"electronic_permittivity": 2.51, "refractive_index": 1.58, "principal_refractive_indices": [1.535, 1.609, 1.609], "birefringence": 0.074, "reflectance_below_the_gap": 0.051, "electronic_polarisability_Å3_per_formula_unit": 11.2, "electronic_permittivity_tensor": [[2.59, 0, 0], [0, 2.59, 0], [0, 0, 2.36]], "born_charges_e": [{"site": "K", "mean": 1.21, "tensor": [[1.14, 0, 0], [0, 1.14, 0], [0, 0, 1.35]]}, {"site": "Ca", "mean": 2.36, "tensor": [[2.35, -0.09, 0], [0.09, 2.35, 0], [0, 0, 2.38]]}, {"site": "Be", "mean": 1.96, "tensor": [[2.04, 0.14, 0], [-0.14, 2.04, 0], [0, 0, 1.8]]}, {"site": "B", "mean": 2.05, "tensor": [[2.76, 0.01, 0], [-0.01, 2.76, 0], [0, 0, 0.63]]}, {"site": "O", "mean": -1.73, "tensor": [[-2.06, -0.49, 0.11], [-0.53, -2.01, -0.1], [0.16, -0.04, -1.12]]}, {"site": "F", "mean": -1.22, "tensor": [[-0.88, 0, 0], [0, -0.88, 0], [0, 0, -1.9]]}]}, "ground_state": {"method": "r²SCAN", "program": "dft", "energy_above_hull_meV_per_atom": 0, "magnetic_order": "none"}, "run_times": {"this_property": ["HSE06 single point (26 atoms, 9 k-points): 7 s on 16 vCPUs (AMD EPYC).", "HSE06 DFPT permittivity and Born charges with their ground state (26 atoms, 9 k-points, further k-points of its own for the field's response): 39 s on 16 vCPUs (AMD EPYC).", "Together these used 12 vCPU-minutes."]}}